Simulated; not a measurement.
{"formula": "Mg2Ga2Se3S2", "space_group": "P-3m1", "property": "electronic permittivity and Born charges", "method": {"name": "HSE06 perturbation theory, with the ions held, on the structure from r²SCAN+rVV10", "program": "dft", "known_error": "In our tests of HSE06 on 19 crystals without moments, the electronic permittivity was typically 2% from the measured one, and at worst 35% too low."}, "notes": ["The indices and the reflectance, at normal incidence, hold well below the gap and above the vibrations, and the polarisability is by Clausius and Mossotti's relation. A single permittivity is a mean over directions, and the single index and the reflectance follow from the mean electronic permittivity. The principal indices are listed lowest first, and the birefringence is their spread.", "Tensors have x along a and y in the plane of a and b, and a Born tensor is that of the atom at its site's listed position, with a row for each direction of the field. An element's sites are numbered in the structure's order.", "The structure's stability wasn't tested in HSE06.", "The remaining notes are on the crystal's structure and ground state.", "The gap in r²SCAN+rVV10 is typically 20 to 30% too narrow, by our tests."], "caution": "Some of these results are doubtful; see the notes after them.", "values": {"electronic_permittivity": 5.72, "refractive_index": 2.39, "principal_refractive_indices": [2.329, 2.423, 2.423], "birefringence": 0.094, "reflectance_below_the_gap": 0.168, "electronic_polarisability_Å3_per_formula_unit": 28.9, "electronic_permittivity_tensor": [[5.87, 0, 0], [0, 5.87, 0], [0, 0, 5.43]], "born_charges_e": [{"site": "Mg", "mean": 2.25, "tensor": [[2.33, 0, 0], [0, 2.33, 0], [0, 0, 2.1]]}, {"site": "Ga", "mean": 2.57, "tensor": [[2.81, 0, 0], [0, 2.81, 0], [0, 0, 2.08]]}, {"site": "Se1", "mean": -2.36, "tensor": [[-2.47, 0, 0], [0, -2.47, 0], [0, 0, -2.14]]}, {"site": "Se2", "mean": -1.83, "tensor": [[-2.33, 0, 0], [0, -2.33, 0], [0, 0, -0.83]]}, {"site": "S", "mean": -1.81, "tensor": [[-1.57, 0, 0], [0, -1.57, 0], [0, 0, -2.28]]}]}, "structure": {"cell": {"a": 3.82, "c": 15.666}, "sites": [["Mg", "2d", "1/3", "2/3", 0.1025], ["Ga", "2d", "1/3", "2/3", 0.6757], ["Se", "1a", 0, 0, 0], ["Se", "2d", "1/3", "2/3", 0.3948], ["S", "2d", "1/3", "2/3", 0.8153]], "relaxed_in": "r²SCAN+rVV10", "starting_structure": "a calculated one, made by putting other elements into a structure from the Materials Project or the Crystallography Open Database and relaxing it with the learned potential PET-OMat"}, "ground_state": {"method": "r²SCAN+rVV10", "program": "dft", "energy_above_hull_meV_per_atom": 4, "magnetic_order": "none"}, "notes_on_the_results": {"notes": ["Where the gap without exact exchange is narrow or closed, as it is here, HSE06's electronic permittivity can be far off."]}, "run_times": {"this_property": ["HSE06 single point (9 atoms, 72 k-points): 17 s on 16 vCPUs (AMD EPYC).", "HSE06 DFPT permittivity and Born charges with their ground state (9 atoms, 72 k-points, 784-point k-mesh for the field's response in a reduced basis, 1,024-point k-mesh for the sum of the electric susceptibility, 16-point k-mesh for the exact exchange in that response): 19 min on 32 vCPUs (AMD EPYC).", "Together these used 10 vCPU-hours."]}}